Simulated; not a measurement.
{"formula": "MnCo4In", "space_group": "F-43m", "property": "Bader charges", "method": {"name": "r²SCAN, with Bader's analysis of the density", "program": "our DFT code", "known_error": "In our tests on over 100 crystals, our DFT code's and VASP's mean charges of an element differed by 0.01 e in the median, and by about 0.3 e at most, in perchlorates, where our DFT code's match a calculation with all the electrons."}, "notes": ["A Bader charge is not an oxidation state: in a salt it's usually smaller, and in an alloy it also counts how the atoms share the space.", "Our own script averages the atoms' charges, and gives any maximum of the density on a bond between two like atoms of a non-metal or metalloid to those atoms.", "Electrons between the atoms, as in an electride, count as an atom's unless the density has a maximum there.", "The remaining notes are on the crystal's structure and ground state.", "r²SCAN puts the magnetic metals Cr, Fe and Co too low in energy beside many of their compounds, so one that has been made can seem unstable, most of all where that element is among its competing phases.", "r²SCAN can give a metal moments that are too large, or that the real one lacks, and can choose the wrong order."], "structure": {"cell": {"a": 6.779}, "sites": [["Mn", "4a", 0, 0, 0], ["Co", "16e", 0.6258, 0.6258, 0.6258], ["In", "4c", 0.25, 0.25, 0.25]], "relaxed_in": "r²SCAN", "starting_structure": "a calculated one from the Alexandria database"}, "values": {"mean_charges_e": {"Mn": 0.62, "Co": -0.26, "In": 0.4}, "mean_basin_volumes_Å3": {"Mn": 12.1, "Co": 12.5, "In": 16.0}}, "ground_state": {"method": "r²SCAN", "program": "our DFT code", "energy_above_hull_meV_per_atom": 77, "magnetic_order": "ferromagnetic"}, "repeats": [{"of": "Bader's analysis", "report": ["The program critic2 divided VASP's r²SCAN density of our DFT code's structure among the atoms by Bader's method.", "Bader charges, in e, as each element's mean: Mn +0.59, Co −0.25 and In +0.40."]}], "run_times": {"this_property": ["Our DFT code, r²SCAN single point with Bader charges (6 atoms, 11×11×11 k-mesh, spin-polarised): 39 s on 4 vCPUs (AMD EPYC)."]}}